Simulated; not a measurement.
{"formula": "MnRhSn4", "space_group": "I422", "property": "Bader charges", "method": {"name": "r²SCAN, with Bader's analysis of the density", "program": "our DFT code", "known_error": "In our tests on over 100 crystals, our DFT code's and VASP's mean charges of an element differed by 0.01 e in the median, and by about 0.3 e at most, in perchlorates, where our DFT code's match a calculation with all the electrons."}, "notes": ["A Bader charge is not an oxidation state: in a salt it's usually smaller, and in an alloy it also counts how the atoms share the space.", "Our own script averages the atoms' charges, and gives any maximum of the density on a bond between two like atoms of a non-metal or metalloid to those atoms.", "Electrons between the atoms, as in an electride, count as an atom's unless the density has a maximum there.", "The values leave out spin–orbit coupling.", "The remaining notes are on the crystal's structure and ground state.", "r²SCAN puts grey tin, the reference for Sn, about 0.1 eV per atom too far below white tin, the metal (against the real difference in Mehl et al., arXiv:2010.07168). So a metal's formation energy can be about 0.1 eV too high for each Sn atom, as our fit to measured intermetallics also finds, with a wide scatter. That changes its energy above the hull only where elemental Sn is a competing phase.", "r²SCAN can give a metal moments that are too large, or that the real one lacks, and can choose the wrong order."], "structure": {"cell": {"a": 6.63, "c": 5.51}, "sites": [["Mn", "2a", 0, 0, 0], ["Rh", "2b", 0, 0, 0.5], ["Sn", "8j", 0.3398, 0.8398, 0.25]], "relaxed_in": "r²SCAN", "starting_structure": "a calculated one from the Open Quantum Materials Database"}, "values": {"mean_charges_e": {"Mn": 0.37, "Rh": -0.88, "Sn": 0.13}, "mean_basin_volumes_Å3": {"Mn": 13.2, "Rh": 19.4, "Sn": 22.1}}, "ground_state": {"method": "r²SCAN", "program": "our DFT code", "energy_above_hull_meV_per_atom": 63, "magnetic_order": "antiferromagnetic"}, "run_times": {"this_property": ["Our DFT code, r²SCAN single point with Bader charges (12 atoms, 360 k-points, spin-polarised): 47 s on 16 vCPUs (AMD EPYC)."]}}